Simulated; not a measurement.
{"formula": "ThAsSe", "space_group": "P4/nmm", "property": "optical response and colour of a metal", "method": {"name": "r²SCAN", "program": "dft", "known_error": "In our tests on 21 metals, its reflectance near 633 nm missed the measured one by 4 percentage points in the median, but by 19 to 28 in copper, TiN and AuAl₂, and in an earlier test by 38 in VN."}, "notes": ["The spectrum is that of independent particles, without local fields or spin–orbit coupling. The free electrons' damping isn't calculated, but taken as 0.1 eV. The transitions between bands are smeared by 0.1 eV, and their lifetimes, which would smooth peaks and dips, are left out.", "A reflectance is a flat surface's at normal incidence, and the colour is that of its mirror reflection in daylight. They and ε are means over polarisations. The film is free-standing and has that mean ε, and the sunlight is AM1.5G. The sphere is far smaller than the wavelength, and a value for a range is a mean over photon energy. The dip is the lowest clear local minimum from 390 to 750 nm, and its place is only rough.", "The lowest plasmon is taken as the first energy at which ε₁ rises through zero with an ε₂ under 2, or under 5 if that zero is sharp. The strongest peak of energy loss can lie far higher. Over 8 eV ε₁ often grazes zero, so the plasmon can be many eV wide, and another zero could have counted. Its energy hasn't been tested against measurement."], "values": {"unscreened_plasma_energy_of_free_electrons_eV": 4.95, "least_unscreened_plasma_energy_over_polarisations_eV": 1.16, "polarisation_of_plasmon_and_onset": "across c", "lowest_plasmon_eV": 17.34, "interband_onset_eV": null, "reflectance_percent": {"450 nm": 33, "550 nm": 25, "633 nm": 27, "650 nm": 28}, "permittivity_at_633_nm": {"ε1": 5.0, "ε2": 4.0}, "dip_in_reflectance": {"wavelength_nm": 570, "reflectance_percent": 24}, "interband_ε2": {"0.5 eV": 6.9, "0.75 eV": 2.6, "1 eV": 2.1, "1.25 eV": 4.3, "1.5 eV": 3.9, "2 eV": 3.7, "3 eV": 7.6, "5 eV": 11}, "colour_CIELAB": {"L*": 58, "a*": 3, "b*": -9, "C*": 10}, "sunlight_absorbed_by_an_opaque_piece_percent": 53, "daylight_through_a_10_nm_film_percent": 61, "width_of_hyperbolic_range_eV": 1.1, "absorption_of_a_small_sphere_in_water_um2_per_um3": {"400 to 700 nm": 12, "700 to 1350 nm": 12}, "mean_interband_ε2_from_800_to_2500_nm": 3.5}, "structure": {"origin_choice": 2, "cell": {"a": 4.147, "c": 8.523}, "sites": [["Th", "2c", 0.25, 0.25, 0.2623], ["As", "2a", 0.75, 0.25, 0], ["Se", "2c", 0.25, 0.25, 0.6309]], "relaxed_in": "r²SCAN", "starting_structure": "a calculated one from the Materials Project"}, "ground_state": {"method": "r²SCAN", "program": "dft", "energy_above_hull_meV_per_atom": 13, "magnetic_order": "none"}, "notes_on_the_results": {"notes": ["The free electrons' plasma energy is 4.95 eV (6.0 across c and 1.2 along c). The plasmon is given for light polarised across c, where the crystal conducts best. That polarisation's ε₁ first rises through zero at 1.87 eV, but with an ε₂ of 3.9 that is too damped to count as a plasmon. With such a loss a zero counts only if its width is under a fifth of its energy, and this one's width is 0.60 eV. The lowest zero that is sharp, or has little loss, is the plasmon at 17.34 eV.", "Up to 8 eV, the mean ε₂ of the transitions between bands has a local peak of 14 at 4.2 eV. For light polarised across c, the ε₂ of the transitions between bands is already over 1 at 0.3 eV, the lowest energy that is looked at, so no onset is given. A clear window, in which it stays under 1 just above the plasmon, is looked for only where the plasmon lies under 5 eV.", "At 633 nm, by axis, ε is 0.99 + 4.0i across c and 13 + 3.9i along c. Depending on the polarisation, it reflects 23% across c and 33% along c, a contrast of 10 points.", "Between 0.5 and 5 eV, a small sphere of it in water absorbs with its most prominent peak at 1.69 eV, where its cross-section for each volume is 30 μm² per μm³ and ε is −2.9 + 4.1i for the polarisation that absorbs most. By 5 eV that cross-section has risen further, to 40. The sphere's plasmon needs ε₁ near −3.5 and a small ε₂.", "From 0.51 eV to 1.61 eV the crystal is hyperbolic: ε₁ is negative for one polarisation and positive for another, and in both larger in size than ε₂. The loss matters least at 0.84 eV, where ε is −43 + 8.3i across c and 11 + 1.7i along c. Its lower end is set by the positive ε₁, and just beyond it ε is 4.6 + 5.0i along c. Its upper end is set by the negative ε₁, and just beyond it ε is −4.2 + 4.3i across c.", "The remaining notes are on the crystal's structure and ground state.", "An estimate puts this formula's other structure higher. It rests on a stored DFT result in the DFT code's r²SCAN+rVV10, shifted by a fit to the scale of the DFT code's r²SCAN. Only the shift depends on a structure that a learned potential relaxed."]}, "run_times": {"this_property": ["r²SCAN single point with independent-particle optics (6 atoms, 432 k-points, 66 empty bands): 19 min on 4 vCPUs (AMD EPYC)."]}}